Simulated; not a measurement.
{"property": "how strain changes a point defect's energies", "host": "θ-phase CuAl2", "formula": "CuAl2", "defect": "Ta on a site of Al", "symbol": "Ta_Al", "method": "Plane-wave PAW DFT, in a supercell of 96 sites with 6×6×6 k-points, Methfessel–Paxton smearing of 0.2 eV and the defect's own symmetry, at 0 K and without vibrations, dispersion or spin–orbit coupling. It started on that site and was rattled and relaxed, and no other site was searched. PBEsol relaxed the atoms to 0.005 eV/Å without strain, and to 0.01 at each strain of the series. r²SCAN and RPBE each moved the atoms again, without strain. Each method has its own lattice and elastic constants, and its cutoff's middle is 390 eV in PBEsol, 450 eV in r²SCAN and 390 eV in RPBE. Each relaxed cell was searched for lower electronic states of that symmetry. A strained one starts from the unstrained structure and magnetic order, so another form may come lower under strain. Dipoles come from the stress less the perfect supercell's, averaged over the defect's own symmetry.", "known_error": "On about 4×4×4 k-points the main method (PBEsol, or RPBE in Fe, Co and Ni) missed 63 measured volumes of solutes and vacancies in elemental metals by just over 25% of their mean size on average, with every clear sign right, which narrowly fails a mark that was set beforehand. It was worst in iron and for both vacancies that were checked, whose contractions came out about twice the measured ones. No compound was checked. The series' departures from straight lines depend on the k-mesh, and are unsure.", "definitions": "Strain and stress are positive in tension. The conventional cell's a lies along x and its b in the plane of x and y, and tensors are listed as xx, yy, zz, yz, xz and xy. The elastic dipole is minus the formation energy's slope in the strain, with the atoms' chemical potentials fixed. The relaxation volume is that energy's slope in the pressure, where 1 Å³ is 6.24 meV/GPa. It's the crystal's change of volume at a fixed number of sites. An atom's listed neighbours are only its nearest, and may leave out bonds that are over about a tenth longer. Under biaxial strain the crystal is a film on the named plane with a free face, and under uniaxial stress a bar along the named direction with free sides, both by linear elasticity.", "notes": ["In this host the slopes under biaxial strain or uniaxial stress may depend on the k-mesh. In three of eight repeats on a finer k-mesh in non-cubic metals, a single defect's slope under biaxial strain or uniaxial stress moved by 12 to 17%, while its volume held."], "host_crystal": {"space_group": "I4/mcm", "a_b_c_Å": {"PBEsol": [5.999, 5.999, 4.818], "r²SCAN": [6.001, 6.001, 4.8], "RPBE": [6.107, 6.107, 4.913]}, "volume_per_atom_Å3": {"PBEsol": 14.45, "r²SCAN": 14.4, "RPBE": 15.27}, "bulk_modulus_GPa": {"PBEsol": 109, "r²SCAN": 114, "RPBE": 94}, "elastic_constants_in_PBEsol_GPa": {"C11": 186, "C12": 78, "C13": 65, "C33": 194, "C44": 33, "C66": 54}}, "structure_in_PBEsol": {"point_group_within_0.04_Å": "mm2", "in_words": "One Ta has 1 Al at 2.66 Å, 4 Cu at 2.70 Å and 6 Al at 2.91 to 2.94 Å, and lies 0.24 Å from a site of Al, which in the perfect crystal has 5 neighbours at a mean 2.59 Å.", "nearest_atoms_Å": ["Ta 0.00 0.00 0.00", "Al -1.88 -1.88 0.00", "Cu -0.82 2.27 1.21", "Cu -0.82 2.27 -1.21", "Cu 2.27 -0.82 -1.21", "Cu 2.27 -0.82 1.21", "Al 1.22 1.22 2.35", "Al 1.22 1.22 -2.35", "Al 0.20 -1.70 2.39", "Al -1.70 0.20 2.39", "Al -1.70 0.20 -2.39", "Al 0.20 -1.70 -2.39"]}, "Bader_charges_and_volumes_in_PBEsol": "Ta +0.07 e and 19.9 Å³; the perfect host's Al +0.90 e and 11.9 Å³; the perfect host's Cu -1.81 e and 19.5 Å³", "elastic_dipole_eV": {"PBEsol": [-0.1, -0.1, -0.1, 0.0, 0.0, -0.8], "r²SCAN": [0.3, 0.3, 1.1, 0.0, 0.0, -1.0], "RPBE": [-0.1, -0.1, -0.2, 0.0, 0.0, -0.6]}, "relaxation_volume_Å3": {"PBEsol": -0.1, "r²SCAN": 0.8, "RPBE": -0.2}, "slopes_of_the_formation_energy": {"meV_per_%_of_biaxial_strain": {"(0 0 1)": {"PBEsol": 1, "r²SCAN": 1, "RPBE": 0}}, "meV_per_%_of_strain_under_uniaxial_stress": {"[1 0 0]": {"PBEsol": 0, "r²SCAN": 0, "RPBE": 0}}}, "agreement_of_the_methods": "Each of the defect's volumes and slopes has 3 methods. Of the 1 that aren't close to zero, they differ on the sign of 1 (the volume of the defect), and their range is a median 126% of the largest size.", "series_in_PBEsol": {"hydrostatic_pressure": {"volume_change_%": [-1.5, 0.0, 1.5], "pressure_GPa": [1.69, 0.0, -1.58], "defect": {"change_in_formation_energy_meV": [1, 0, 3], "mean_distance_from_Ta_to_its_7_nearest_Al_Å": [2.882, 2.894, 2.906]}}, "biaxial_strain_on_(0 0 1)": {"strain_%": [-2.0, -1.0, 0.0, 1.0, 2.0], "stress_GPa": [-4.53, -2.26, 0.0, 2.13, 4.16], "volume_change_per_unit_strain": 1.33, "defect": {"change_in_formation_energy_meV": [14, 1, 0, -2, -14], "mean_distance_from_Ta_to_its_7_nearest_Al_Å": [2.897, 2.896, 2.894, 2.89, 2.885]}}, "uniaxial_stress_along_[1 0 0]": {"strain_%": [-1.0, 0.0, 1.0], "stress_GPa": [-1.43, 0.0, 1.45], "volume_change_per_unit_strain": 0.44, "defect": {"change_in_formation_energy_meV": [-2, 0, -2], "mean_distance_from_Ta_to_its_7_nearest_Al_Å": [2.895, 2.894, 2.892]}}}, "run_times": ["PBEsol relaxation, in the DFT code (96 atoms): 17 s on 32 vCPUs (AMD EPYC).", "PBEsol relaxation and search for lower states of the perfect supercell, in the DFT code (96 atoms): 37 s on 32 vCPUs (AMD EPYC).", "PBEsol relaxation and search for lower states, in the DFT code (96 atoms): 343 s on 32 vCPUs (AMD EPYC).", "PBEsol relaxations and searches for lower states under strain of the perfect supercell, in the DFT code, 3 runs (96 atoms): 70 to 139 s each on 32 vCPUs (AMD EPYC).", "PBEsol relaxations and searches for lower states under strain, in the DFT code, 3 runs (96 atoms): 607 to 1,206 s each on 32 vCPUs (AMD EPYC).", "r²SCAN relaxation and search for lower states of the perfect supercell, in the DFT code (96 atoms): 51 s on 32 vCPUs (AMD EPYC).", "r²SCAN relaxation and search for lower states, in the DFT code (96 atoms): 524 s on 32 vCPUs (AMD EPYC).", "RPBE relaxation and search for lower states of the perfect supercell, in the DFT code (96 atoms): 33 s on 32 vCPUs (AMD EPYC).", "RPBE relaxation and search for lower states, in the DFT code (96 atoms): 356 s on 32 vCPUs (AMD EPYC)."]}